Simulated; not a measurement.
{"formula": "LiCu2O2", "space_group": "Pnma", "property": "altermagnetism and spin splitting", "method": {"name": "r²SCAN+U (U = 3 eV on Cu)", "program": "dft", "known_error": "Its classing of a given order agreed with a second analysis for all 137 antiferromagnets in our tests, so it is as sure as the calculated order and structure."}, "notes": ["The remaining notes are on the crystal's structure and ground state.", "In our tests on ten oxides and oxychlorides of divalent Cu, the gap in r²SCAN with a U missed measured ones by 0.4 eV on average, and was from 1.0 too narrow to 0.4 too wide.", "r²SCAN+U can choose the wrong magnetic order, or give one to a crystal that really has none."], "values": {"is_altermagnet": false, "largest_spin_moment_within_a_sphere_μB": 0.64, "best_other_order_less_best_altermagnet_meV_per_magnetic_atom": -4.1}, "measured": ["Measured: ordered moment 0.85 μB (orthorhombic, for Cu, NMR and neutron diffraction)."], "structure": {"cell": {"a": 5.669, "b": 2.841, "c": 12.443}, "sites": [["Li", "4c", 0.1293, 0.25, 0.0718], ["Cu", "4c", 0.1229, 0.25, 0.4036], ["Cu", "4c", 0.1226, 0.25, 0.7562], ["O", "4c", 0.1161, 0.25, 0.6064], ["O", "4c", 0.1351, 0.25, 0.907]], "relaxed_in": "r²SCAN+U (U = 3 eV on Cu)", "starting_structure": "a calculated one from the Materials Project"}, "ground_state": {"method": "r²SCAN+U", "program": "dft", "energy_above_hull_meV_per_atom": 0, "magnetic_order": "antiferromagnetic"}, "notes_on_the_results": {"notes": ["In the calculated order, spins are parallel out to 2.84 Å, and opposed in all of the Cu1–Cu1 pairs at 3.12 Å. An element's sites are numbered as they come in the structure. The real crystal's pattern can be another.", "It isn't an altermagnet, since a translation takes one spin's atoms to the other's, which makes the two spins' bands the same at every k-point. Of the orders that were searched, the best altermagnet lies 4.1 meV per magnetic atom higher. That compares the best order of each sort on the structure and k-points of the search's rougher runs, and so leaves out what each gains by relaxing."]}}